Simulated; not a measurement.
{"formula": "TlGd(SeO4)2", "space_group": "P-3m1", "property": "magnetic ordering temperature, exchange couplings and magnons", "method": {"name": "r²SCAN fit to collinear orders' energies, with a classical Monte Carlo", "program": "The DFT code and UppASD 6.0.2", "known_error": "Our tests had too few crystals with such spins to give its error."}, "notes": ["These values belong to the calculated collinear order, which may well not be the real one, and another order would have others.", "The couplings are from the energies of collinear orders, with the relaxed crystal held. 6 runs were made, in cells of up to 24 atoms. The k-meshes have 24 to 36 points.", "The model leaves out anisotropy, which can hold a collinear order against a small gain.", "The Curie–Weiss temperature is much rougher than an ordering temperature, and can have the wrong sign where couplings compete.", "A coupling's neighbours are the number of such pairs that an atom of its first site has, on average.", "With the same couplings, quantum spins S would have mean-field and Curie–Weiss temperatures (S + 1)/S times as large as these classical ones.", "The model leaves out the spins' dipolar energy, which matters where they order at a few kelvin.", "The values leave out spin–orbit coupling.", "The remaining notes are on the crystal's structure and ground state.", "The gap in r²SCAN is typically 20 to 30% too narrow, by our tests.", "r²SCAN can choose the wrong magnetic order, or give one to a crystal that really has none."], "caution": "Some of these results are doubtful; see the notes after them.", "values": {"curie_temperature_K": null, "mean_field_temperature_K": null, "curie_weiss_temperature_K": -0.64, "model_keeps_the_order": false, "magnon_bandwidth_meV": null, "mean_spins_with_what_they_induce_μB": {"Gd": 7.0}, "chief_couplings": [{"pair": "Gd–Gd", "distance_Å": 5.72, "neighbours": 6, "J_meV": -0.03}]}, "structure": {"cell": {"a": 5.717, "c": 7.927}, "sites": [["Tl", "1a", 0, 0, 0], ["Gd", "1b", 0, 0, 0.5], ["Se", "2d", "1/3", "2/3", 0.2448], ["O", "2d", "1/3", "2/3", 0.0415], ["O", "6i", 0.178, 0.822, 0.3204]], "relaxed_in": "r²SCAN", "starting_structure": "a calculated one from the Open Quantum Materials Database"}, "ground_state": {"method": "r²SCAN", "program": "dft", "energy_above_hull_meV_per_atom": 3, "magnetic_order": "ferromagnetic", "kind_of_order_is_decided_in_this_method": false}, "notes_on_the_results": {"notes": ["They are fitted to E = −Σ J e·e over pairs of unit vectors, so a positive J favours parallel spins. There are 2 couplings, out to 7.9 Å, which take in those of longer bonds. Of the couplings, 1 is too small to tell from none, and taken as none. The fit misses the energies by 0.00 meV per spin, where those energies span 0.11 meV per spin. One of the orders lies 0.11 meV per spin below the calculated order.", "All of one atom's couplings add up to: Gd −0.16 meV.", "Cooled in UppASD, the model ends in a spiral or canted state, 0.12 meV per spin below this order. In that state the Gd–Gd pairs at 5.72 Å that are parallel in this order have a mean cosine of −0.50.", "In a classical Monte Carlo (UppASD) the cooled state orders at 0.10 K, against 0.32 K in mean field. Since that state isn't the collinear order that was calculated, neither of its temperatures is given as a value. In one direction its order has next to no stiffness, since its layers or chains are hardly coupled or since couplings cancel, and a lone layer or chain of such spins never quite orders. So the Monte Carlo's figure is only an estimate: the temperature at which the order spreads across the finite sample that was simulated, or across one of its layers. Whether and where the real crystal orders would depend on its anisotropy and on quantum fluctuations, which are left out.", "The remaining notes are on the crystal's structure and ground state.", "The magnetic order is undecided, since the lowest states are too close to rank with confidence.", "The gap depends on the order: in r²SCAN and on the same k-points, another state, with opposed spins and no net moment, has a gap that is 0.10 eV wider."]}, "run_times": {"this_property": ["r²SCAN single point, 4 runs (24 atoms, 24 k-points, spin-polarised): 11 to 19 s each on 16 vCPUs (Intel Xeon), summing to 58 s.", "r²SCAN single point, 2 runs (24 atoms, 36 k-points, spin-polarised): 43 to 44 s each on 4 vCPUs (Intel Xeon).", "UppASD, classical Heisenberg Monte Carlo temperature scan with the model's ground state (1 spin and 3 couplings per cell, supercells of some thousands of spins): 55 s on 16 vCPUs (AMD EPYC).", "Together these used 36 vCPU-minutes."]}}